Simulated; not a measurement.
{"formula": "Cu3Ga3Te4Se2", "space_group": "C2", "property": "point defect", "of": {"defect": "Te on Se's site", "site": ["Se", "2b", 0, 0.7478, 0.5]}, "method": {"name": "HSE06 supercell at one k-point, with the atoms held where r²SCAN+rVV10 left them after a search in PBEsol, and corrected for its size", "program": "VASP 6.6.1, with our DFT code for the band gap and the permittivities, and pydefect 0.10.1 for the correction", "known_error": "This sort of defect wasn't checked systematically, but donors' levels deeper than 0.1 eV were 0.3 eV from measured ones on average, and anion vacancies' 0.5 eV."}, "notes": ["Charges from +2 to −2 were calculated, in a supercell of 96 atoms whose images lie 11.7 Å apart. There, at one mean-value k-point, away from Γ, VASP relaxed 17 defect structures with PBEsol, and then, with r²SCAN+rVV10, the best at each charge that the defect held. A relaxation stops, often at its first step in the second functional, once it is predicted to gain under 4 meV more in the first or 8 meV in the second, and that gain is counted. One that runs out of steps may have up to 50 meV left. The size correction (after Kumagai and Oba) uses a static permittivity of 12.6 to 13.5 by axis. Of three sites it is on the one that is lowest at a charge of 0, by 0.07 and 0.08 eV in PBEsol. Its other charges were started only there, and on another site its levels may differ.", "An electron that might trap itself beside it wasn't sought. Only the nearest neighbours are listed, so longer bonds may be left out.", "The remaining notes are on the crystal's structure and ground state.", "r²SCAN+rVV10 puts Cu's and Ag's filled d levels too high, so such a compound's gap is typically 0.6 to 1.1 eV too narrow, and can close.", "With spin–orbit coupling a gap in r²SCAN+rVV10 is usually too narrow, so it needn't be nearer the real one than the gap without."], "caution": "The crystal's structure or ground state is in some doubt; see the notes after the results.", "structure": {"cell": {"a": 35.382, "b": 5.875, "c": 5.86, "beta": 99.27}, "sites": [["Cu", "4c", 0.0363, 0, 0.2854], ["Cu", "4c", 0.1253, 0.5145, 0.3844], ["Cu", "4c", 0.2057, 0.5201, 0.9399], ["Ga", "4c", 0.0385, 0.498, 0.7887], ["Ga", "4c", 0.1246, 0.9961, 0.865], ["Ga", "4c", 0.2066, 0.9907, 0.4686], ["Te", "4c", 0.0812, 0.2501, 0.5629], ["Te", "4c", 0.0811, 0.7529, 0.0913], ["Te", "4c", 0.1663, 0.2633, 0.1652], ["Te", "4c", 0.2499, 0.2538, 0.7637], ["Se", "2a", 0, 0.2501, 0], ["Se", "2b", 0, 0.7478, 0.5], ["Se", "4c", 0.1649, 0.7494, 0.6637]], "relaxed_in": "r²SCAN+rVV10", "starting_structure": "a calculated one from the Materials Project"}, "values": {"host_band_gap_eV": 1.31, "stable_charges": [0], "transition_levels": []}, "ground_state": {"method": "r²SCAN+rVV10", "program": "our DFT code", "energy_above_hull_meV_per_atom": 17, "magnetic_order": "none"}, "notes_on_the_results": {"notes": ["VASP then ran HSE06 on one of the defect's structures and on the perfect cell, with the atoms held. Those are the states that were stable in r²SCAN or might become so, and the hybrid hasn't tested any other charge. The valence-band top is the perfect cell's highest level, moved by r²SCAN's step from its k-point to the true top, and the gap of 1.3 eV is HSE06's by our DFT code. These values leave out spin–orbit coupling, which narrows the ground state's gap by 0.13 eV.", "The defect is neutral at every Fermi level, with no level found in the gap. No positive state was found to be stable in the gap. No negative state was found to be stable in the gap.", "Counting from the valence-band top, the study from r²SCAN+rVV10's energies, in the same gap, has no level in the gap.", "At a charge of 0, it has 2 Cu at 2.56 Å and 2 Ga at 2.63 Å, where Se had 2 Cu at 2.44 Å and 2 Ga at 2.48 Å.", "The remaining notes are on the crystal's structure and ground state.", "The ground state's band edges weren't searched for again with spin–orbit coupling, so its gap with that may be too wide."]}, "run_times": {"this_property": ["Our DFT code, r²SCAN single point (24 atoms, 20 k-points): 29 s on 4 vCPUs (AMD EPYC 9R45).", "Our DFT code, r²SCAN single point (24 atoms, 80 k-points): 26 s on 16 vCPUs (AMD EPYC).", "Our DFT code, r²SCAN single point with band energies, 3 runs (24 atoms): from 54 s (35 k-points, bands at 4 k-points) to 5.1 min (42 k-points, bands at 62 k-points) on 4 vCPUs (Intel Xeon), summing to 7.1 min.", "Our DFT code, HSE06 single point with band energies (24 atoms, 25 k-points, bands at 1 k-point): 7.7 min on 32 vCPUs (Intel Xeon).", "Our DFT code, r²SCAN DFPT Γ-point phonons, permittivity and Born charges with their ground state (24 atoms, 80 k-points, further k-points of its own for the field's response): 12 min on 16 vCPUs (AMD EPYC).", "pydefect, finite-size charge corrections, 12 runs: 2 to 4 s each on 4 vCPUs (Intel Xeon), summing to 30 s.", "Its runs, timed or not, include those on the perfect crystal, and the semilocal search for the defect's structures."]}}